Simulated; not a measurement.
{"formula": "C15H14O2", "space_group": "P-1", "property": "orbital make-up of the electronic states", "method": {"name": "r²SCAN+rVV10, with Löwdin's projections of the states", "program": "our DFT code", "known_error": "In our tests on 61 crystals, our DFT code and VASP agreed within 0.05 eV on a centre and 1 point on a share nine times in ten, but another choice of orbitals often changes a share by 10 to 60% of itself, and typically moves a centre by 0.1 eV, or by 0.3 for an early metal's d and 0.7 for a metal's p."}, "notes": ["Our DFT code projects the states on free atoms' orbitals, made orthogonal by Löwdin's method, and our own script averages over energy, so counts and shares are approximate.", "A shell's centre is the mean energy of the middle 80% of its filled states, over all its element's atoms, and its marks are the means around their 10% and 90% points. Its count includes its share of the bonds, so a formally empty shell has one too.", "What a shell has below the lowest energy that is counted, as in the 2s bands of N, O and F, is left out, so its count can be short.", "Energies are from the valence-band top, and states are counted down to −12 eV. A shell may have gaps between its marks, so its centre is a mean and needn't be a level. Weight in a distant band can pull a mark far out, and the centre too.", "The shares of the highest filled and the lowest empty state are means over any states that are degenerate with them. Those within 0.3 eV can differ, since a flatter band nearby can outweigh that state.", "The rest of the states lies in shells that aren't named, such as most elements' outer s, or in no orbital, as between the atoms.", "The remaining notes are on the crystal's structure and ground state.", "In a crystal of molecules, the gap in r²SCAN+rVV10 was typically 35 to 45% narrower than by G₀W₀ in our tests."], "structure": {"cell": {"a": 7.17, "b": 7.167, "c": 10.8, "alpha": 88.21, "beta": 88.1, "gamma": 82.3}, "sites": [["C", "2i", 0.0645, 0.0978, 0.1924], ["C", "2i", 0.0592, 0.1954, 0.0783], ["C", "2i", 0.0891, 0.8845, 0.7252], ["C", "2i", 0.1085, 0.693, 0.9532], ["C", "2i", 0.0876, 0.6137, 0.3008], ["C", "2i", 0.2293, 0.179, -0.0069], ["C", "2i", 0.2558, 0.7713, 0.7573], ["C", "2i", 0.2647, 0.6789, 0.8732], ["C", "2i", 0.2559, 0.6736, 0.3592], ["C", "2i", 0.2617, 0.6927, 0.4859], ["C", "2i", 0.4211, 0.7408, 0.5435], ["C", "2i", 0.4285, 0.7569, 0.6773], ["C", "2i", 0.4144, 0.7106, 0.2873], ["C", "2i", 0.4174, 0.2335, 0.531], ["C", "2i", 0.4255, 0.2432, 0.6597], ["H", "2i", -0.0218, 0.5942, 0.3706], ["H", "2i", 0.0274, 0.7198, 0.2331], ["H", "2i", 0.0813, 0.9622, 0.6372], ["H", "2i", 0.1158, 0.6152, 0.041], ["H", "2i", 0.1251, 0.4815, 0.2523], ["H", "2i", 0.1408, 0.6654, 0.5431], ["H", "2i", 0.193, 0.0097, 0.218], ["H", "2i", 0.2201, 0.2951, 0.9248], ["H", "2i", 0.2434, 0.0474, 0.9428], ["H", "2i", 0.279, 0.2101, 0.3902], ["H", "2i", 0.3035, 0.2172, 0.7161], ["H", "2i", 0.3567, 0.1784, 0.046], ["H", "2i", 0.3952, 0.5939, 0.8986], ["H", "2i", 0.4121, 0.7006, 0.1871], ["O", "2i", 0.2569, 0.199, 0.4818], ["O", "2i", 0.4181, 0.2404, 0.2721]], "relaxed_in": "r²SCAN+rVV10", "starting_structure": "a measured one from the Crystallography Open Database"}, "values": {"filled_shells": {"C 2p": {"electrons_per_atom": 2.8, "centre_eV": -4.76, "lower_mark_eV": -9.2, "upper_mark_eV": -1.1}, "H 1s": {"electrons_per_atom": 0.7, "centre_eV": -5.42, "lower_mark_eV": -9.6, "upper_mark_eV": -3.0}, "O 2p": {"electrons_per_atom": 4.6, "centre_eV": -4.24, "lower_mark_eV": -8.3, "upper_mark_eV": -0.8}}, "shares_within_0.3_eV_of_the_valence_band_top_percent": {"C 2p": 73, "O 2p": 23, "H 1s": 4, "the rest": 1}, "shares_within_0.3_eV_of_the_conduction_band_bottom_percent": {"C 2p": 75, "O 2p": 20, "H 1s": 1, "the rest": 3}, "shares_of_the_highest_filled_state_percent": {"C 2p": 80, "O 2p": 14, "H 1s": 5, "the rest": 1}, "shares_of_the_lowest_empty_state_percent": {"C 2p": 73, "O 2p": 23, "H 1s": 1, "the rest": 3}}, "ground_state": {"method": "r²SCAN+rVV10", "program": "our DFT code", "energy_above_hull_meV_per_atom": 152, "magnetic_order": "none"}, "notes_on_the_results": {"notes": ["The remaining notes are on the crystal's structure and ground state.", "Its volume ends 9% smaller than in the measured structure from which it began. The calculation leaves out thermal and zero-point expansion."]}, "run_times": {"this_property": ["Our DFT code, r²SCAN+rVV10 single point with density of states (62 atoms, 48 k-points, 384-point k-mesh for the density of states): 1.9 min on 16 vCPUs (AMD EPYC)."]}}